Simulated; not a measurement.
{"formula": "LiNbO3", "space_group": "R3c", "property": "point defect", "of": {"defect": "interstitial Li"}, "method": {"name": "r²SCAN supercell at one k-point, searched from several starting structures in PBEsol, corrected for its size, and set against HSE06's band edges, with the energies of the states that are stable or nearly so from a larger supercell of 190 atoms", "program": "VASP 6.6.1, with our DFT code for the band edges and the permittivity, and pydefect 0.10.1 for the correction", "known_error": "This sort of defect wasn't checked systematically, but donors' levels deeper than 0.1 eV were 0.4 eV from measured ones on average, and anion vacancies' 0.6 eV; formation energies were 0.5 eV off for Schottky and Frenkel pairs, nearly all in halides, and a like calculation of neutral oxygen vacancies was 0.8 eV off; those tests had no larger supercell."}, "notes": ["Charges from +1 to −1 were calculated, in a supercell of 80 atoms whose images lie 10.3 Å apart. There, at one mean-value k-point, away from Γ, VASP relaxed ten defect structures with PBEsol, and then, with r²SCAN, the best at each charge that the defect held. A relaxation stops, often at its first step in the second functional, once it is predicted to gain under 4 meV more in the first or 8 meV in the second, and that gain is counted. One that runs out of steps may have up to 50 meV left. The size correction (after Kumagai and Oba) uses a static permittivity of 24 to 39 by axis.", "Only its likeliest places were calculated, so a lower one may have been missed. Only the nearest neighbours are listed, so longer bonds may be left out. In such a compound of Nb, HSE06's gap may be too wide as well as too narrow, and the levels' depths err with it. The edges' error also passes into the formation energies of charged states, and of those with a shallow or localised carrier.", "The remaining notes are on the crystal's structure and ground state.", "In a wide-gap oxide of Ti, V, Nb, Ta, Mo or W, the gap in r²SCAN is typically 0 to 15% below the measured edge of absorption, by our tests."], "caution": "Some of these results are doubtful; see the notes after them.", "values": {"host_band_gap_eV": 5.03, "stable_charges": [1, 0], "further_charges_may_be_stable": true, "transition_levels": [{"charges": "+1/0", "above_valence_band_eV": null, "below_conduction_band_eV": null}], "formation_energy_with_fermi_level_at_valence_band_top_eV": {"+1": -3.17, "0": null}, "formation_energy_with_fermi_level_in_mid_gap_eV": -0.65, "growth_for_these_energies": {"favours_the_defect": "most", "chemical_potentials_from_elements_at_0_K_eV": {"Li": -1.74}, "in_equilibrium_with": ["solid Li₃NbO₄ from the Materials Project", "solid LiNbO₂ from the Materials Project"]}, "opposite_growth": {"chemical_potentials_from_elements_at_0_K_eV": {"Li": -3.24}, "in_equilibrium_with": ["O₂ gas at 1000 K and 1 bar", "solid LiNb₃O₈ from the Materials Project"], "adds_to_formation_energy_eV": 1.5}, "unpaired_electrons": {"+1": 0, "0": 1}}, "structure": {"cell": {"a": 5.137, "c": 13.885}, "sites": [["Li", "6a", 0, 0, 0], ["Nb", "6a", 0, 0, 0.2178], ["O", "18b", 0.0448, 0.3436, 0.2808]], "relaxed_in": "r²SCAN", "starting_structure": "a measured one from the Crystallography Open Database"}, "ground_state": {"method": "r²SCAN", "program": "our DFT code", "energy_above_hull_meV_per_atom": 0, "magnetic_order": "none"}, "notes_on_the_results": {"notes": ["Aligned by the mean electrostatic potential, HSE06's valence-band top lies 0.72 eV below r²SCAN's, and its conduction-band bottom 0.37 eV above r²SCAN's, whose gap is 3.94 eV with the supercell's settings. Unless it is said below, a deep level stays put while those edges move, so its depth changes by that edge's shift.", "With r²SCAN, VASP also relaxed the states that are stable or nearly so in a larger supercell, of 190 atoms whose images lie 13.7 Å apart, and corrected them likewise. That changed their energies by +0.03 eV at +1, +0.07 eV at 0 and +0.01 eV at 0 with the electron trapped. The results include those changes, while the structures, the relaxation that follows a capture and any other state's energy are the first cell's. Counting from the valence-band top, the first cell alone gave (+1/0) at 4.48 eV. Not all of that is settled.", "It isn't known whether the defect can turn negative.", "At a charge of +1, it has 6 O at 1.98 to 2.14 Å and 1 Li at 2.11 Å. At a charge of 0 the defect has the localised electron. 43% of its orbital is on one Nb, with 27% in all on three more Nb nearby. The first Nb's 6 bonds to O, of 1.94 to 2.07 Å, change by between −0.05 and +0.10 Å.", "From its element at 0 K, whatever else that would form, it costs 1.74 eV less.", "The following capture's numbers are only for information, and aren't settled, since the energy of one of its two charges isn't. At a charge of 0 the defect can capture a hole from the valence-band top, which frees 4.46 eV. The atoms then move, by 1.3 amu^½ Å in mass-weighted distance, and give 0.53 eV to phonons, so the emission peaks at 3.93 eV. Of that relaxation, 0.30 eV is the correction for the cell's size, mostly for the ions' polarisation beyond it. The motion and its forces are only those within the cell. By the forces that set off that motion, the phonons' mean energy is 79 meV, and so the Huang–Rhys factor is 6.7. That makes the band 0.48 eV wide at half its height in the cold, and 0.50 eV at 300 K. The two states' parabolas cross 7.4 eV up, which is the classical barrier to capture without light. Any error in HSE06's gap passes into these energies.", "At a charge of 0 the electron is loosely trapped. In our tests such ones came out up to 1.1 eV deeper than in HSE06, so that charge's energy and levels aren't settled.", "These numbers aren't settled, and are only for information. With the Fermi level at the valence-band top, the formation energy came out at 1.29 eV at a charge of 0. A localised carrier's energy is from an orbital of the distorted cell without it, and moves with its band edge from r²SCAN to HSE06. Counted from the valence-band top, the runs put the level (+1/0) at 4.46 eV.", "O₂ is taken as no richer than at 1000 K and 1 bar, and all else is at 0 K. With the Fermi level less than 3.17 eV above the valence-band top its energy is below zero, so it would form until it had pushed the Fermi level back."]}, "run_times": {"this_property": ["Our DFT code, r²SCAN single point (10 atoms, 108 k-points): 6 s on 4 vCPUs (AMD EPYC).", "Our DFT code, HSE06 single point with band energies (10 atoms, 4×4×4 k-mesh, bands at 5 k-points): 23 s on 16 vCPUs (AMD EPYC).", "Our DFT code, r²SCAN single point with band energies (10 atoms, 6×6×6 k-mesh, bands at 4 k-points): 8 s on 4 vCPUs (AMD EPYC).", "Our DFT code, r²SCAN DFPT Γ-point phonons, permittivity and Born charges with their ground state (10 atoms, 108 k-points, 108-point k-mesh for the density and further k-points of its own for the field's response): 26 s on 4 vCPUs (AMD EPYC 9R45).", "pydefect, finite-size charge corrections, 19 runs: 2 to 4 s each on 4 vCPUs, summing to 44 s.", "Its runs, timed or not, include those on the perfect crystal, and any on an element, but not those behind its hull of competing phases."]}}